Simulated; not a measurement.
{"formula": "Zr0.233Ta0.767C", "space_group": "Fm-3m", "property": "random alloy", "of": {"alloy": "Zr1-xTaxC", "x": 0.767}, "method": {"name": "r²SCAN on a special quasirandom cell of 60 atoms, at 0 K and without the entropy of mixing", "program": "The DFT code, and icet 4.0 for the arrangement", "known_error": "We have no test on such alloys, and in our tests on eight alloys of two metals, the mixing energy missed the measured or fitted one by 17 meV per atom on average, and by 48 in Cu–Au."}, "notes": ["Neither end member was found to have moments, and the cell was calculated without spin.", "The distances are means over each shared site's 6 nearest atoms.", "Our list of phases has no other structure of this formula, so none was compared."], "values": {"mixing_energy_meV_per_atom": -15.4, "interaction_parameter_eV_per_shared_site": -0.172, "formation_energy_eV_per_atom": -0.777, "density_g_per_cm3": 12.42, "volume_Å3_per_atom": 11.5, "volume_above_vegards_law_percent": -0.4, "mean_nearest_neighbour_distances_Å": {"Zr–C": 2.29, "Ta–C": 2.25}}, "structure": {"cell": {"a": 4.514}, "sites": [[{"Zr": 0.233, "Ta": 0.767}, "4a", 0, 0, 0], ["C", "4b", 0.5, 0.5, 0.5]], "relaxed_in": "r²SCAN", "starting_structure": "one between the relaxed ZrC and TaC, both begun in the structure of ZrC, which is a measured one from the Crystallography Open Database"}, "ground_state": {"method": "r²SCAN", "program": "dft", "energy_above_hull_meV_per_atom": 9}, "notes_on_the_results": {"notes": ["Among measured and predicted phases the hull is of TaC (Fm-3m) and ZrTaC2 (R-3m), and lies 24 meV per atom below the end members in this structure, from which the mixing energy is taken.", "The mixing energy takes the end members on the cell's own k-points, and would be −14.9 meV per atom with them on their usual meshes. In our tests on small cells of metals, the k-points left errors of up to 4 meV per atom in the mixing energy.", "The structure is the supercell's average, in ZrC's symmetry, and the atoms lie up to 0.09 Å from its sites. A learned potential took the relaxation's first steps, and DFT finished it.", "The formation energy is relative to bcc Ta, ω-Zr (lower in r²SCAN than its usual form) and graphite."]}, "run_times": {"this_property": ["r²SCAN single point, 10 runs (2 atoms): from 2 s (2,000 k-points, spin-polarised, light settings) to 16 s (4,500 k-points) on 4 vCPUs, summing to 62 s.", "r²SCAN single point (60 atoms, 150 k-points): 3.2 min on 16 vCPUs (AMD EPYC).", "r²SCAN relaxation, 4 runs (2 atoms, 4 steps): from 6 s (20×20×20 k-mesh) to 9 s (21×21×21 k-mesh) on 4 vCPUs, summing to 31 s.", "r²SCAN relaxation (60 atoms, 4×4×4 k-mesh, 5 steps): 2.7 min on 16 vCPUs (AMD EPYC).", "r²SCAN single point with band energies, 2 runs (2 atoms): 3 s (12×12×12 k-mesh, bands at 256 k-points) and 6 s (2,000 k-points, bands at 298 k-points) on 4 vCPUs (AMD EPYC).", "The learned potential PET-MAD, first guess at the structure, which DFT may not use (2 atoms): 12 s on 4 vCPUs (AMD EPYC).", "The learned potential PET-MAD, relaxations of the shaken end members, with the choice of their supercell (60 atoms): 29 s on 4 vCPUs (Intel Xeon).", "icet and the learned potential PET-MAD, search for a special quasirandom structure, and its relaxation to start DFT from (60 atoms): 23 s on 4 vCPUs (Intel Xeon).", "Together these used 1.8 vCPU-hours.", "Its runs, timed or not, include those on its pure end members."]}}